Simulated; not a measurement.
{"property": "capture of carriers at a defect's level", "host": "diamond", "formula": "C", "space_group": "Fd-3m", "defect": "Nb on a site of C", "symbol": "Nb_C", "level": "(0/-1)", "series": ["Capture at the levels of Nb_C in diamond", "Capture at the (0/-1) level of Nb_C in diamond, alone and with a neighbouring defect", "Capture at the (0/-1) level of defects on a site of C in diamond", "Capture at the (0/-1) level of Nb on a group-IV site, in several hosts"], "method": "Every value is calculated by DFT, and not measured, in our plane-wave PAW DFT code. Each is under its method's name: the screened hybrid HSE06; DD-r²SCAN, which is r²SCAN with a share of 1/ε∞ = 0.173 of unscreened exact exchange; the middle-range hybrid HISS; or plain r²SCAN, whose gap is too narrow. The cell has 216 sites, on r²SCAN's lattice, with a shifted 2×2×2 k-mesh and smooth cutoffs centred on 390 eV (HSE06, DD-r²SCAN, HISS and r²SCAN). Each charge's start came from a search of many sites, shapes and spins in r²SCAN and HSE06. HSE06 relaxed those starts. To find two states that a downhill path joins, one charge's structure is then given the other charge and relaxed. Each method relaxed both states at those spins, and followed each along the line through the minima, with closed shells kept unpolarised. Lower electronic states were searched for at both minima's structures, and not at the other points. The points take a looser SCF tolerance than the default, which moved a test's energy by under 0.2 meV. Where the carrier leaves its orbital on the defect, the difference of the two curves is extended as a straight line. Levels have Kumagai and Oba's correction (Phys. Rev. B 89, 195205), and count from that method's own band edges. Cross-sections follow Alkauskas, Yan and Van de Walle (Phys. Rev. B 90, 075202), on each method's anharmonic curves. All take HSE06's electron–phonon coupling with the bands within 26 meV of the edge, uncorrected for the cell's charge, and a point charge's Sommerfeld factor at HSE06's harmonic mean mass. That analysis is by our own code. There is no spin–orbit coupling, dispersion term, vibrational entropy or narrowing of the gap by vibrations.", "lab_check": {"result": "This kind missed most of the marks that were set before it was compared with measurements. Only its levels passed. The figures are HSE06's, mostly for Si, Ge and GaN, and no gate oxide or silicon nitride was checked.", "levels": "Passed in HSE06 and DD-r²SCAN, and missed in the other two. 55 of 57 were found, and missed by 0.13 eV on average (10% of the gap), and by up to 0.67. DD-r²SCAN's missed by 0.13, HISS's by 0.18 and r²SCAN's by 0.28. Differences within a host missed by 0.14 eV, which is 90% of their mean size, though those over 0.2 eV had the right sign in 93% of pairs. The only three in oxides (Ga₂O₃ and ZnO) were all about 0.4 eV too shallow (34 to 71% of their depth). HSE06's gaps of GaN and AlN are 8% too narrow, and the other hybrids' 5 to 16% too wide. Oxides' gaps may be further off.", "relaxation_energies": "Missed. 20 were too large by 0.17 eV on average (53% of the measured mean), as an offset and not a factor, and the other hybrids' were larger still. In GaN about 0.07 eV of that comes from how the measured ones are defined. Changes within a host were good to 28%, and those over 0.1 eV had the right sign in 96% of pairs. Ten phonon energies were 37% too low, largely as they leave out the ions beyond the cell.", "light": "Missed. All 16 energies were too low, by 0.45 eV on average (17%; DD-r²SCAN's missed by 12% and HISS's by 11%) and by up to 1.3 in ZnO, though changes over 0.2 eV within a host all had the right sign. Ten widths in GaN were within 11% on average, but their order was unreliable.", "cross_sections": "Missed badly. 30 of 44 got a value. The 16 that release under three times their relaxation energy were off by a median factor of 10, and by up to 10⁵. The other 14 were off by a median factor of about 6,000, and by up to 10¹⁰ or more, nearly all too low, as were all 7 at attractive centres.", "barriers": "Missed. The cross-sections' own had a value for only 11, which missed by 0.02 eV on average, or as much as their size. Of the 16 classical barriers on the curves, 8 were under 0.1 eV, and the rest were 0.12 to 2.3 eV. So a high barrier or a small cross-section here doesn't show that the real capture is slow."}, "known_error": "A random sample, of 69 levels of 25 defects, was repeated in HSE06 in a cell about twice as large, at one k-point. In gaps over 2 eV the levels moved by 0.3% of the gap on average, the relaxation energies by 1.5% of their mean and the barriers by 5% of theirs. In narrower gaps those were 1.3%, 7% and 27%, the last mostly in a few cases. Cross-sections typically moved under twofold, but at worst by over 10⁵ (in Ge). By the later, fuller set of those repeats, about one in nine distances between the minima, and one in seven Huang–Rhys factors, moved by 10% or more. Searching 26 crossings in all coordinates changed their barriers by about 20% of their mean, and lowered 5 by over 0.1 eV. In a small cell, VASP's HSE06 repeated 172 sums of the two relaxation energies to 0.3% of their mean in the wider gaps, and to 0.5% in the narrower. In one more it ended in another electronic state, and was 55% higher. A barrier that rests on an extended curve is rough. Searching 47 defects again, with three times the random moves, found a state that was over 0.1 eV lower at 5 of their 154 stable charges (3%), all in oxides.", "definitions": "Q is the mass-weighted distance along the straight line from the higher charge's minimum (x = 0) to the lower's (x = 1). A charge's relaxation energy is its energy at the other's structure above its own minimum. Its phonon energy is from the cell's curvature along Q about that minimum, and its Huang–Rhys factor counts the phonons in its relaxation. A barrier on the curves is the least classical energy at which the two states meet, with the carrier at its band's edge. Tunnelling or a crossing off the line can make a real activation energy far lower, and a repulsive centre's field adds to it. Marcus's is (released − λ)²/4λ, for the mean relaxation energy λ, where the two are within twofold. A capture is inverted if it releases more than the final charge's relaxation energy. Light's energies are vertical ones, between the level and that band's edge. They're given where they lie in the gap and both charges keep the carrier on the defect, and don't show that it glows. A width is at half height, for a Gaussian. It takes one vibration along the line for all those in the cell, and so is narrower than they would give wherever soft and stiff ones both take part. A cross-section is for direct capture by many phonons alone, into one final structure, and is the coefficient over √(3kT/m), with the density-of-states mass. It leaves out capture through excited or hydrogen-like states, other vibrations, Auger capture and light, so a real one can be far larger. The carrier is taken to be in its band, though many oxides trap holes by themselves. A host's atom between the sites, with an empty site beside it, has sometimes just swung aside by about 1 Å, with its bonds whole. A small v is a vacancy.", "band_gap_eV": {"HSE06": 5.29, "DD-r²SCAN": 5.59, "HISS": 6.02, "r²SCAN": 4.36}, "level_above_valence_band_eV": {"HSE06": 3.68, "DD-r²SCAN": 3.75, "HISS": 4.13, "r²SCAN": 3.08}, "distance_between_the_minima_u½Å": {"HSE06": 0.29, "DD-r²SCAN": 0.28, "HISS": 0.27, "r²SCAN": 0.28}, "longest_move_of_an_atom_Å": {"HSE06": 0.02, "DD-r²SCAN": 0.02, "HISS": 0.02, "r²SCAN": 0.02}, "states": [{"charge": 0, "net_spin_μB": 1, "structure_in_HSE06": "One Nb lies on a 4-fold site of C, with 12 C at 1.89 to 2.60 Å. Only an atom's twelve nearest neighbours are counted, and others may be as near as the last.", "relaxation_energy_eV": {"HSE06": 0.05, "DD-r²SCAN": 0.05, "HISS": 0.05, "r²SCAN": 0.05}, "phonon_energy_meV": {"HSE06": 71, "DD-r²SCAN": 73, "HISS": 76, "r²SCAN": 70}, "Huang_Rhys_factor": {"HSE06": 0.7, "DD-r²SCAN": 0.67, "HISS": 0.69, "r²SCAN": 0.65}}, {"charge": -1, "net_spin_μB": 2, "structure_in_HSE06": "One Nb lies on a 4-fold site of C, with 12 C at 1.90 to 2.59 Å. Only an atom's twelve nearest neighbours are counted, and others may be as near as the last.", "relaxation_energy_eV": {"HSE06": 0.06, "DD-r²SCAN": 0.05, "HISS": 0.06, "r²SCAN": 0.05}, "phonon_energy_meV": {"HSE06": 76, "DD-r²SCAN": 78, "HISS": 80, "r²SCAN": 75}, "Huang_Rhys_factor": {"HSE06": 0.74, "DD-r²SCAN": 0.7, "HISS": 0.72, "r²SCAN": 0.69}}], "electron_capture": {"reaction": "Nb_C(0) + e⁻ → Nb_C(-1)", "centre": "neutral", "energy_released_eV": {"HSE06": 1.61, "DD-r²SCAN": 1.84, "HISS": 1.89, "r²SCAN": 1.28}, "barrier_on_the_curves_eV": {"HSE06": "over 2.5", "DD-r²SCAN": "over 2.5", "HISS": "over 2.5", "r²SCAN": "over 2.5"}, "Marcus's_barrier_eV": {"HSE06": "over 2.5", "DD-r²SCAN": "over 2.5", "HISS": "over 2.5", "r²SCAN": "over 2.5"}, "emitted_light_eV": {"HSE06": 1.56, "DD-r²SCAN": 1.79, "HISS": 1.83, "r²SCAN": 1.22}, "its_width_at_0_K_eV": {"HSE06": 0.16, "DD-r²SCAN": 0.16, "HISS": 0.16, "r²SCAN": 0.15}, "absorbed_light_that_frees_the_carrier_eV": {"HSE06": 1.66, "DD-r²SCAN": 1.89, "HISS": 1.94, "r²SCAN": 1.32}, "doubts_on_the_cross_section": "In HSE06 the capture releases over three times its relaxation energy, where one vibration gives far too little, and other routes usually take over. The coupling is that of one of several orbitals of nearly the same energy, so the carrier's own may differ.", "direct_multiphonon_cross_section_at_300_K_cm²": {"HSE06": "under 1e-24", "DD-r²SCAN": "under 1e-24", "HISS": "under 1e-24", "r²SCAN": "under 1e-24"}, "in_HSE06": {"coupling_eV_per_u½Å": 0.05, "coupling_taken_at": "Nb_C(-1)", "Sommerfeld_factor_at_300_K": 1.0}}, "hole_capture": {"reaction": "Nb_C(-1) + h⁺ → Nb_C(0)", "centre": "attractive", "energy_released_eV": {"HSE06": 3.68, "DD-r²SCAN": 3.75, "HISS": 4.13, "r²SCAN": 3.08}, "barrier_rests_on_an_extended_curve_in": "HSE06, DD-r²SCAN, HISS and r²SCAN", "barrier_on_the_curves_eV": {"HSE06": "over 2.5", "DD-r²SCAN": "over 2.5", "HISS": "over 2.5", "r²SCAN": "over 2.5"}, "Marcus's_barrier_eV": {"HSE06": "over 2.5", "DD-r²SCAN": "over 2.5", "HISS": "over 2.5", "r²SCAN": "over 2.5"}, "emitted_light_eV": {"HSE06": 3.63, "DD-r²SCAN": 3.7, "HISS": 4.08, "r²SCAN": 3.04}, "its_width_at_0_K_eV": {"HSE06": 0.14, "DD-r²SCAN": 0.14, "HISS": 0.15, "r²SCAN": 0.13}, "absorbed_light_that_frees_the_carrier_eV": {"HSE06": 3.74, "DD-r²SCAN": 3.8, "HISS": 4.19, "r²SCAN": 3.13}, "doubts_on_the_cross_section": "In HSE06 the capture releases over three times its relaxation energy, where one vibration gives far too little, and other routes usually take over. The coupling along the line is very weak, as it is where symmetry forbids it, so other vibrations, or a band just past the edge, may carry the capture. An attractive centre often captures much faster through its hydrogen-like states.", "direct_multiphonon_cross_section_at_300_K_cm²": {"HSE06": "under 1e-24", "DD-r²SCAN": "under 1e-24", "HISS": "under 1e-24", "r²SCAN": "under 1e-24"}, "in_HSE06": {"coupling_eV_per_u½Å": 0.0009, "coupling_taken_at": "Nb_C(0)", "Sommerfeld_factor_at_300_K": 16.0}}, "agreement_between_methods": {"the_level_lies": {"in the gap's upper half": "HSE06, DD-r²SCAN, HISS and r²SCAN"}, "the_lower_barrier_on_the_curves_is": {"neither, within 0.05 eV or both too high": "HSE06, DD-r²SCAN, HISS and r²SCAN"}, "the_electron's_capture_is": {"inverted": "HSE06, DD-r²SCAN, HISS and r²SCAN"}, "the_hole's_capture_is": {"inverted": "HSE06, DD-r²SCAN, HISS and r²SCAN"}, "range_of_λ_among_the_hybrids_as_percent_of_its_mean": 7}, "atoms_in_HSE06": {"orbital_that_takes_the_carrier": "By Löwdin's projections at x = 0.5 and one k-point, which can make like atoms differ, it has 79% on Nb1 (mostly d), and 1% on the half of the atoms that is furthest from the defect.", "bonds_and_near_distances_that_change_most_Å_from_0_to_-1": ["C5–Nb1 2.574 → 2.590", "C6–Nb1 2.574 → 2.590", "C7–Nb1 2.574 → 2.589", "C8–Nb1 2.574 → 2.589", "C6–C1 1.503 → 1.490", "C8–C3 1.503 → 1.490"], "columns": "atom | place at x = 0, in Å from the defect's middle | move to x = 1, in Å | moments at x = 0 and 1, in μB", "nearest_atoms": ["Nb1 | 0.00 0.00 0.00 | 0.00 0.00 0.00 | 0.65 1.23", "C1 | 1.10 -1.08 -1.08 | -0.01 -0.01 -0.01 | 0.02 0.05", "C2 | -1.10 -1.08 1.08 | 0.01 -0.01 0.01 | 0.02 0.05", "C3 | 1.10 1.08 1.08 | -0.01 0.01 0.01 | 0.02 0.05", "C4 | -1.10 1.08 -1.08 | 0.01 0.01 -0.01 | 0.02 0.05", "C5 | -0.02 -1.82 1.82 | -0.01 -0.01 0.01 | 0.01 0.03", "C6 | 0.02 -1.82 -1.82 | 0.01 -0.01 -0.01 | 0.01 0.03", "C7 | -0.02 1.82 -1.82 | -0.01 0.01 -0.01 | 0.01 0.03", "C8 | 0.02 1.82 1.82 | 0.01 0.01 0.01 | 0.01 0.03"]}, "curves_in_HSE06": {"columns": "x | Q in u½Å | the cell's energy in eV above its own minimum, of Nb_C(0) | of Nb_C(-1). Brackets mark a point that the curve leaves out, as one charge's electrons are changing their state there or before it, and a dash one that wasn't obtained.", "points": ["-7.40 | -2.12 | 2.597 | 3.708", "-5.40 | -1.55 | 1.397 | 2.201", "-3.51 | -1.01 | 0.596 | 1.113", "-1.68 | -0.48 | 0.137 | 0.398", "0.00 | 0.00 | 0.000 | 0.057", "0.50 | 0.14 | 0.012 | 0.014", "1.00 | 0.29 | 0.050 | 0.000", "2.57 | 0.74 | (0.204) | 0.143", "4.21 | 1.21 | – | 0.605", "5.86 | 1.68 | – | 1.405", "7.58 | 2.18 | – | 2.606"]}, "host_crystal": {"primitive_cell_Å": ["0.0000 1.7799 -1.7799", "-1.7799 -1.7799 0.0000", "0.0000 1.7799 1.7799"], "supercell_matrix": [[-3, 0, 3], [-3, 0, -3], [-3, -6, -3]], "nearest_image_Å": 10.7, "means_over_directions_in_r²SCAN": {"optical_permittivity": 5.78, "static_permittivity": 5.78}, "masses_of_one_band_and_valley_in_HSE06": {"electron": {"density_of_states": 0.48, "harmonic_mean": 0.37}, "hole": {"density_of_states": 0.61, "harmonic_mean": 0.33}}}, "run_times": ["HSE06 relaxation and search for lower electronic states in our DFT code, 3 runs (216 atoms): 26 to 43 s each on one H100.", "HSE06 in our DFT code: both charges' relaxations, the points of both curves, and the searches for lower electronic states (216 atoms): 197 s on one H100.", "HSE06 relaxation of the perfect supercell, and band edges in the primitive cell, in our DFT code (216 atoms): 9 s on one H200.", "HSE06 electron–phonon couplings with the band edges in our DFT code (216 atoms): 154 s on one H100.", "DD-r²SCAN in our DFT code: both charges' relaxations, the points of both curves, and the searches for lower electronic states (216 atoms): 238 s on one H100.", "DD-r²SCAN relaxation of the perfect supercell, and band edges in the primitive cell, in our DFT code (216 atoms): 15 s on one H200.", "HISS in our DFT code: both charges' relaxations, the points of both curves, and the searches for lower electronic states (216 atoms): 235 s on one H100.", "HISS relaxation of the perfect supercell, and band edges in the primitive cell, in our DFT code (216 atoms): 27 s on one H200.", "r²SCAN in our DFT code: both charges' relaxations, the points of both curves, and the searches for lower electronic states (216 atoms): 1,224 s on 32 vCPUs (AMD EPYC 9755).", "r²SCAN relaxation of the perfect supercell, and band edges in the primitive cell, in our DFT code (216 atoms): 27 s on 32 vCPUs (Intel Xeon)."]}